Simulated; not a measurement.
{"formula": "CsInO2", "space_group": "I-42d", "property": "refractive index and optical absorption", "method": {"name": "r²SCAN by independent particles, moved to HSE06's gap, without excitons, local fields, phonons or spin–orbit coupling", "program": "dft", "known_error": "In our tests on 54 crystals with direct gaps over 1.2 eV, it missed the refractive index measured below the gap by 3% on average, while Abbe numbers were about a quarter too high, and absorption near the edge was often only half the measured."}, "notes": ["The onsets share the error of HSE06's gap. In our tests on 31 oxides and halides of Zn, Cd, Ga, In, Ge, Sn or Sb, HSE06's gap was nearly always narrower than the measured one, by 0.55 eV on average.", "The remaining notes are on the crystal's structure and ground state.", "The gap of an oxide of Zn, Cd, In or tetravalent Sn in r²SCAN is often half the real one."], "values": {"refractive_index_at_long_wavelengths": 1.84, "electronic_permittivity": 3.38, "refractive_index_at_589_nm": 1.89, "refractive_index_at_589_nm_by_polarisation": {"across c": 1.91, "along c": 1.87}, "birefringence_at_long_wavelengths": 0.043, "birefringence_at_589_nm": 0.042, "abbe_number": 20, "onset_of_direct_absorption_at_1_per_μm_eV": 3.42, "onset_above_band_gap_eV": 0.04, "onset_of_direct_absorption_at_10_per_μm_eV": 4.03, "direct_absorption_at_589_nm_per_μm": 0, "efficiency_of_an_ideal_solar_cell_0.5_μm_thick_by_direct_absorption_percent": 1.6}, "structure": {"cell": {"a": 6.335, "c": 8.382}, "sites": [["Cs", "4a", 0, 0, 0], ["In", "4b", 0, 0, 0.5], ["O", "8d", 0.374, 0.25, 0.125]], "relaxed_in": "r²SCAN", "starting_structure": "a calculated one from the Alexandria database"}, "ground_state": {"method": "r²SCAN", "program": "dft", "energy_above_hull_meV_per_atom": 2, "magnetic_order": "none"}, "notes_on_the_results": {"notes": ["Every transition is moved up by 0.90 eV, which makes the least direct gap 3.37 eV, as in HSE06. That is also its band gap.", "The transition across r²SCAN's least direct gap, at Γ, is allowed: its Kane energy 2|p|²/m is 1.51 eV, as a mean over polarisations (0.00 across c and 4.5 along c).", "Some polarisation reaches 1 per μm at 3.37 eV, and at 3.58 eV all of them do, a spread of 0.20 eV. By axis, it is first reached at 3.58 eV across c and 3.37 eV along c.", "Up to 10 eV, the mean ε₂, smoothed by 0.1 eV, has peaks of 2.6 at 5.5 eV, 2.3 at 8.3 eV and 2.8 at 9.2 eV."]}, "run_times": {"this_property": ["HSE06 single point with band energies (8 atoms, 75 k-points, bands at 4 k-points): 11 s on 16 vCPUs (AMD EPYC).", "r²SCAN single point with independent-particle optics (8 atoms, 5×5×5 k-mesh, 67 bands, k·p interpolation between the k-points): 33 s on 4 vCPUs (Intel Xeon).", "r²SCAN single point with independent-particle optics (8 atoms, 5×5×5 k-mesh, 1 k-point for the optics, 14 empty bands): 13 s on 4 vCPUs (Intel Xeon).", "Together these used 6.0 vCPU-minutes."]}}